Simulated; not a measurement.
{"material": "amorphous Ge₃₅Sb₈Se₅₇", "nominal_atomic_percent": {"Ge": 35.0, "Sb": 8.0, "Se": 57.0}, "how_its_cells_were_made": "A learned potential (a NEP) cooled 6 melts of about 100 atoms (starting temperature 1200 K) at 0.7 K/ps, under 0.3 GPa, and another, PET-MAD, annealed them. VASP, in r²SCAN+rVV10 without spin, then relaxed each glass's atoms and volume at 0 K. The melts were cooled under a load, which was chosen to bring six trial glasses near their measured densities. So fast a quench leaves more disorder than a real glass has, and the composition may really crystallise or unmix.", "cell": "Number 4 of 6. One cell's values scatter about the glass's.", "atoms_in_the_cell": {"Ge": 35, "Sb": 8, "Se": 57}, "structure": {"method": "A learned potential's quench, last relaxed in r²SCAN+rVV10 by our DFT code.", "cubic_cell_side_angstrom": 14.228, "positions_angstrom": {"Ge": [[1.63, 2.59, 1.37], [3.86, 3.34, 4.79], [7.68, 13.05, 8.53], [7.59, 11.44, 2.65], [6.01, 13.49, 12.49], [2.26, 5.66, 8.49], [5.52, 9.8, 0.35], [12.03, 8.8, 1.28], [12.67, 11.93, 12.57], [8.39, 0.46, 3.26], [12.91, 1.31, 13.94], [1.24, 5.25, 3.89], [1.68, 13.6, 13.02], [13.21, 11.5, 6.4], [11.51, 2.94, 8.24], [5.23, 4.14, 9.0], [1.47, 7.21, 11.9], [4.25, 10.53, 4.06], [3.51, 2.45, 13.69], [14.08, 9.17, 3.22], [5.79, 4.19, 12.31], [7.19, 2.65, 0.72], [5.07, 6.56, 12.16], [8.48, 6.68, 0.4], [6.01, 13.43, 5.77], [12.42, 0.88, 6.85], [9.89, 6.93, 3.21], [4.69, 7.65, 9.9], [1.6, 10.0, 14.17], [12.29, 5.63, 10.62], [1.69, 8.67, 6.4], [5.61, 2.08, 7.64], [10.41, 6.29, 7.15], [4.54, 10.66, 7.69], [12.38, 3.92, 2.13]], "Sb": [[0.44, 3.02, 5.25], [9.99, 10.04, 7.9], [12.79, 6.83, 8.28], [3.61, 0.31, 8.13], [13.9, 13.21, 9.82], [10.28, 12.53, 5.06], [7.95, 1.6, 11.04], [9.93, 8.97, 11.57]], "Se": [[12.78, 12.91, 4.48], [5.36, 1.38, 11.14], [0.16, 7.16, 4.78], [3.55, 14.19, 0.08], [10.64, 6.55, 12.11], [9.73, 12.97, 2.31], [8.62, 2.69, 2.6], [3.87, 8.5, 5.4], [7.77, 0.63, 13.86], [8.04, 4.4, 13.53], [3.21, 4.17, 10.27], [0.56, 4.89, 1.61], [3.5, 13.51, 5.8], [6.23, 10.92, 5.75], [11.79, 9.57, 6.09], [3.69, 10.5, 13.15], [11.12, 5.9, 4.89], [13.99, 1.08, 1.83], [3.61, 5.51, 3.89], [11.85, 3.4, 14.01], [0.43, 1.29, 12.3], [11.36, 6.23, 1.42], [11.7, 3.32, 10.63], [2.54, 3.25, 6.79], [0.5, 11.32, 8.23], [0.04, 8.9, 12.73], [9.36, 0.7, 5.39], [11.35, 12.99, 7.74], [9.52, 4.19, 7.68], [0.24, 5.22, 11.59], [2.04, 12.58, 10.93], [7.17, 11.46, 0.19], [7.73, 6.15, 2.7], [4.74, 6.21, 7.81], [11.38, 13.84, 13.48], [8.68, 7.83, 7.5], [1.95, 8.89, 1.99], [11.76, 9.38, 9.76], [0.24, 0.96, 8.26], [8.31, 13.16, 11.0], [0.36, 12.09, 0.28], [6.07, 2.81, 5.35], [10.03, 9.24, 2.68], [2.4, 1.78, 3.63], [6.2, 13.71, 3.2], [10.83, 10.5, 13.53], [5.0, 3.06, 1.41], [13.42, 4.35, 7.52], [3.09, 6.67, 13.51], [6.64, 8.1, 13.24], [7.17, 4.58, 10.27], [6.02, 9.49, 9.41], [0.91, 10.61, 4.98], [7.81, 1.37, 8.31], [5.48, 8.93, 2.5], [5.24, 12.73, 9.13], [2.3, 8.17, 9.84]]}}, "density": {"method": "The volume that VASP's r²SCAN+rVV10 gave after the learned potential's quench.", "known_error": "It was about 4% under the measured density in 32 chalcogenide glasses and films.", "g_per_cm3": 4.62}, "thermal_conductivity": {"method": "Calculated by the harmonic theory of Allen and Feldman, in r²SCAN+rVV10 without spin, by our plane-wave PAW DFT code. That relaxed the cell's atoms again at its volume, to 0.003 eV/Å, and found its force constants by perturbation theory, at 300 eV and Γ. They were interpolated to 4×4×4 wavevectors, with the long-ranged forces of the Born charges. A mode's diffusivity sums its couplings to the others by the heat flux, and we gave that sum's delta function a Gaussian's standard deviation of 0.39 meV, which is four spacings of the lower half of the modes. The modes have Bose–Einstein statistics, and the structure is frozen at every temperature. Anharmonicity, the long free paths of sound waves, any electrons' heat and a film's interfaces are left out.", "known_error": "It usually reads low, and it failed its check on changes. For about 35 chalcogenide glasses and films at room temperature, it gave a median of about 0.75 of the measured value, and 0.6 to 1.15 for eight in ten. Most bulk selenides read about 0.7, as did Ge₂Sb₂Te₅, the best-measured film, while one laboratory's films and two Te-rich glasses mostly read high. It followed the changes among bulk Ge–Ga–Se glasses, but among like tellurides it did worse than assuming none. Other temperatures are unchecked, and many such glasses soften or crystallise below 600 K.", "cautions": ["Some of these results are doubtful; see the notes after them."], "at_300_k_w_per_m_k": 0.174, "along_x_y_and_z_at_300_k_w_per_m_k": [0.132, 0.187, 0.202], "by_temperature_w_per_m_k": {"100 K": 0.155, "150 K": 0.166, "200 K": 0.17, "250 K": 0.172, "300 K": 0.174, "400 K": 0.175, "500 K": 0.176, "600 K": 0.176}, "notes_on_the_results": {"cautions": ["In this cell, some interpolated modes away from Γ are imaginary, and are left out."]}}, "dielectric_response": {"method": "Perturbation theory in r²SCAN+rVV10 by our DFT code, on one shifted k-point, with the ions' part from the harmonic modes at Γ. One soft mode can dominate that part in a cell.", "known_error": "These weren't checked against measurements, and defect levels in a quenched cell's gap can inflate them. In 99 chalcogenide cells the electronic constant was a median 6% above that of a method in VASP, and the static one 9%. In this cell, the program warned that the k-points may be too few for this response.", "electronic_dielectric_constant": 8.94, "static_dielectric_constant": 19.5, "mean_born_charges_e": {"Ge": 2.29, "Sb": 2.71, "Se": -1.79}}, "run_times": ["r²SCAN+rVV10 relaxation, perturbation theory with a field and Allen–Feldman sums in our DFT code (100 atoms): 952 s on 16 vCPUs (AMD EPYC)."]}